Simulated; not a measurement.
{"material": "Os(0001) on MgO(110) (rock salt structure)", "family": "metal films on oxides and halides", "design": {"metal": "Os(0001)", "substrate": "MgO(110)"}, "interface": "Os(0001) on MgO(110) (rock salt structure)", "metal_structure": "hcp", "model": "A clean film on a clean face, at 0 K. It is strained to a common cell with at least six of its atoms to a layer, and never to a smaller one or a multiple of that, even where the two lattices match, so it usually meets the face at many different sites. The work of adhesion is the work to part them, or twice the metal's surface energy if that is less. The contact angle follows from it by the Young–Dupré equation.", "method": "r²SCAN+rVV10 with PAW at 450 eV, in the DFT code. The learned potential PET-MAD searched for the face's reconstruction and the film's placing, and DFT relaxed the lowest that it found, with the ceramic's lower half held and the film's outer layers rigid. There is no dipole correction. Each material's crystal and surface energy, and an insulator's band edges, were calculated once beforehand, and aren't among this design's timed runs.", "check_against_measurements": {"summary": "The work of adhesion was compared with published wetting, mostly read at second hand (Harding 1970, Ogino 1973, Li 1992, Gladkikh 2015, and others). Nearly all is of liquid drops, whose works were divided by 0.78, the median ratio of the liquids' measured tensions to the calculated surface energies. On 46 pairs, changes were 0.73 J/m² off, against 0.84 for predicting none, but changes of substrate alone were no better than predicting none, and Fe, Co and Ni on silica came out about 1 J/m² too low. So the least change is supported only for a change of metal. A single contact angle, fitted to all pairs, does better, at 0.60. Pairs that reacted in the laboratory were left out, though some are allowed here, such as Ti on MgO. The angle was not scored, and the height and the barrier are unchecked. Three pairs that were found later, on Y₂O₃ and BaTiO₃, were missed by 0.4 to 0.6 J/m², and leave those figures nearly as they are. Only 16 of the listed crystals were compared, so the rest are unchecked, as are films of Sb, Bi and compounds.", "properties": {"work of adhesion": {"bar": "missed, with an error in a change of 0.73 J/m² where at most 0.45 was allowed, and 73% of signs right where 80% were needed", "least_change_taken_as_resolved": "0.8 J/m²"}}, "failed": {"a work of adhesion's change between two substrates": "an error in a change of 0.68 J/m², against a bar of 0.45 and 0.60 for predicting no change"}}, "work_of_adhesion_J_per_m2": 2.36, "work_to_part_J_per_m2": 2.36, "work_to_part_before_sides_relax_J_per_m2": 2.64, "work_to_part_by_PET_MAD_J_per_m2": 1.93, "given_back_as_sides_relax_J_per_m2": {"film": 0.18, "ceramic": 0.1}, "contact_angle_degrees": 111, "metal_surface_energy_J_per_m2": 3.64, "ceramic_surface_energy_mean_of_both_faces_J_per_m2": 2.67, "first_layer_above_highest_ceramic_atom_angstrom": 2.17, "first_layer_to_nearest_ceramic_atom": {"Os–O": {"least_angstrom": 2.18, "mean_angstrom": 2.66, "film_atoms": 13, "film_atoms_near_the_least": 7, "near_means_within_angstrom": 0.35}, "Os–Mg": {"least_angstrom": 2.69, "mean_angstrom": 2.78, "film_atoms": 13, "film_atoms_near_the_least": 13, "near_means_within_angstrom": 0.35}}, "in_the_top_angstrom_of_a_cell_of_the_bare_face": "1 O and 1 Mg", "area_angstrom2": 87.1, "film_principal_strains": [0.0339, 0.0039], "angle_as_laid_between_film_shortest_in_plane_bond_and_face_shortest_repeat_degrees": 6.7, "k_mesh": [4, 2, 1], "electron_barrier_with_HSE06_edges_eV": 3.08, "ceramic_HSE06_gap_on_its_mesh_eV": 6.61, "barrier_range_over_the_middle_atoms_eV": 0.31, "barrier_definition": "The bulk's HSE06 conduction edge, lined up on the electrostatic potential at the slab's middle atoms, less the slab's r²SCAN+rVV10 Fermi level. The range is the span of those atoms' line-ups. That span is between single sites of a thin, relaxed slab, and isn't the mean's error. In 173 test designs the innermost atoms alone moved the mean by at most about 0.25 eV.", "bulk_HSE06_and_r2SCAN_edges_seconds_on_16_CPUs": 3, "structure_relaxed_by_PET_MAD": {"cell_angstrom": [[-5.933, 4.195, 0.0], [-8.899, -8.39, 0.0], [0.0, 0.0, 27.014]], "elements": ["O", "O", "O", "O", "O", "O", "O", "Mg", "Mg", "Mg", "Mg", "Mg", "Mg", "Mg", "O", "O", "O", "O", "O", "O", "O", "Mg", "Mg", "Mg", "Mg", "Mg", "Mg", "Mg", "O", "O", "O", "O", "O", "O", "O", "Mg", "Mg", "Mg", "Mg", "Mg", "Mg", "Mg", "O", "O", "O", "O", "O", "O", "O", "Mg", "Mg", "Mg", "Mg", "Mg", "Mg", "Mg", "O", "O", "O", "O", "O", "O", "O", "Mg", "Mg", "Mg", "Mg", "Mg", "Mg", "Mg", "O", "O", "O", "O", "O", "O", "O", "Mg", "Mg", "Mg", "Mg", "Mg", "Mg", "Mg", "Os", "Os", "Os", "Os", "Os", "Os", "Os", "Os", "Os", "Os", "Os", "Os", "Os", "Os", "Os", "Os", "Os", "Os", "Os", "Os", "Os", "Os", "Os", "Os", "Os", "Os", "Os", "Os", "Os", "Os", "Os", "Os", "Os", "Os", "Os", "Os", "Os", "Os", "Os", "Os", "Os", "Os", "Os", "Os", "Os", "Os", "Os", "Os", "Os", "Os", "Os", "Os"], "positions_angstrom": [[-11.869, -2.095, 5.5], [-8.902, -2.095, 5.5], [-2.969, -2.095, 5.5], [-5.936, -2.095, 5.5], [-5.936, 2.1, 5.5], [-11.869, -6.29, 5.5], [-8.902, -6.29, 5.5], [-11.868, -4.196, 5.569], [-8.902, -4.196, 5.569], [-8.902, -0.0, 5.569], [-5.935, -4.196, 5.569], [-5.935, -0.0, 5.569], [-2.969, -0.0, 5.569], [-0.002, -0.0, 5.569], [-10.384, -4.195, 6.916], [-7.418, -4.195, 6.916], [-7.418, 0.0, 6.916], [-4.452, -4.195, 6.916], [-4.452, 0.0, 6.916], [-1.485, 0.0, 6.916], [-13.351, -4.195, 6.916], [-10.384, -2.098, 6.87], [-7.417, -2.098, 6.87], [-7.417, 2.097, 6.87], [-4.451, -2.098, 6.87], [-4.451, 2.097, 6.87], [-10.384, -6.293, 6.87], [-7.417, -6.293, 6.87], [-11.866, -2.098, 8.44], [-8.899, -2.098, 8.44], [-2.966, -2.098, 8.44], [-5.933, -2.098, 8.44], [-5.933, 2.098, 8.44], [-2.966, 2.098, 8.44], [-8.899, -6.293, 8.44], [-11.866, -4.195, 8.44], [-8.899, -4.195, 8.44], [-8.899, 0.0, 8.44], [-5.933, -4.195, 8.44], [-5.933, -0.0, 8.44], [-2.966, -0.0, 8.44], [0.0, 0.0, 8.44], [-10.361, -4.209, 9.914], [-7.398, -4.206, 9.918], [-7.431, 0.01, 9.918], [-4.448, -4.196, 9.92], [-4.471, 0.015, 9.914], [-1.491, 0.007, 9.907], [-13.342, -4.199, 9.906], [-10.368, -2.113, 9.891], [-7.414, -2.1, 9.895], [-7.43, 2.118, 9.884], [-4.461, -2.085, 9.892], [-4.455, 2.111, 9.871], [-10.377, -6.303, 9.871], [-7.402, -6.313, 9.882], [-11.802, -2.138, 11.402], [-8.869, -2.116, 11.404], [-3.023, -2.06, 11.402], [-5.953, -2.086, 11.404], [-5.992, 2.137, 11.397], [-2.97, 2.104, 11.374], [-8.84, -6.327, 11.394], [-11.812, -4.223, 11.442], [-8.831, -4.229, 11.447], [-8.921, 0.012, 11.443], [-5.904, -4.212, 11.445], [-5.996, 0.031, 11.444], [-3.023, 0.031, 11.441], [-0.003, 0.002, 11.457], [-10.26, -4.291, 12.847], [-7.337, -4.272, 12.848], [-7.489, 0.062, 12.842], [-4.446, -4.206, 12.844], [-4.571, 0.093, 12.838], [-1.576, 0.092, 12.837], [-13.272, -4.26, 12.842], [-10.303, -2.12, 12.825], [-7.407, -2.096, 12.836], [-7.516, 2.136, 12.806], [-4.513, -2.076, 12.828], [-4.495, 2.101, 12.752], [-10.339, -6.294, 12.748], [-7.311, -6.326, 12.801], [-14.297, -2.981, 15.151], [-16.952, -3.416, 15.042], [-10.386, -0.045, 14.998], [-13.161, -0.292, 15.005], [-15.914, -0.541, 15.013], [-18.636, -0.863, 15.073], [-6.459, 2.86, 15.19], [-9.174, 2.51, 15.194], [-11.943, 2.21, 15.192], [-14.727, 1.916, 15.19], [-11.563, -2.592, 15.183], [-10.778, 4.666, 14.997], [-7.605, 0.21, 14.996], [-13.004, -1.928, 17.19], [-15.742, -2.267, 17.141], [-9.087, 0.883, 17.16], [-11.835, 0.573, 17.171], [-14.579, 0.259, 17.18], [-17.303, -0.056, 17.2], [-14.089, -4.554, 17.25], [-7.938, 3.536, 17.245], [-10.677, 3.22, 17.224], [-13.429, 2.9, 17.216], [-10.252, -1.608, 17.209], [-18.447, -2.622, 17.105], [-6.342, 1.208, 17.142], [-14.261, -2.941, 19.358], [-16.999, -3.264, 19.358], [-10.381, -0.037, 19.358], [-13.12, -0.36, 19.358], [-15.858, -0.682, 19.358], [-18.596, -1.005, 19.358], [-6.502, 2.868, 19.358], [-9.24, 2.545, 19.358], [-11.979, 2.222, 19.358], [-14.717, 1.9, 19.358], [-11.522, -2.618, 19.358], [-10.838, 4.804, 19.358], [-7.643, 0.286, 19.358], [-12.968, -1.973, 21.514], [-15.706, -2.296, 21.514], [-9.088, 0.931, 21.514], [-11.826, 0.609, 21.514], [-14.565, 0.286, 21.514], [-17.303, -0.037, 21.514], [-14.108, -4.555, 21.514], [-7.947, 3.513, 21.514], [-10.686, 3.19, 21.514], [-13.424, 2.868, 21.514], [-10.229, -1.65, 21.514], [-18.444, -2.618, 21.514], [-6.35, 1.254, 21.514]]}, "structure_relaxed_by_DFT": {"cell_angstrom": [[-5.933, 4.195, 0.0], [-8.899, -8.39, 0.0], [0.0, 0.0, 27.014]], "elements": ["O", "O", "O", "O", "O", "O", "O", "Mg", "Mg", "Mg", "Mg", "Mg", "Mg", "Mg", "O", "O", "O", "O", "O", "O", "O", "Mg", "Mg", "Mg", "Mg", "Mg", "Mg", "Mg", "O", "O", "O", "O", "O", "O", "O", "Mg", "Mg", "Mg", "Mg", "Mg", "Mg", "Mg", "O", "O", "O", "O", "O", "O", "O", "Mg", "Mg", "Mg", "Mg", "Mg", "Mg", "Mg", "O", "O", "O", "O", "O", "O", "O", "Mg", "Mg", "Mg", "Mg", "Mg", "Mg", "Mg", "O", "O", "O", "O", "O", "O", "O", "Mg", "Mg", "Mg", "Mg", "Mg", "Mg", "Mg", "Os", "Os", "Os", "Os", "Os", "Os", "Os", "Os", "Os", "Os", "Os", "Os", "Os", "Os", "Os", "Os", "Os", "Os", "Os", "Os", "Os", "Os", "Os", "Os", "Os", "Os", "Os", "Os", "Os", "Os", "Os", "Os", "Os", "Os", "Os", "Os", "Os", "Os", "Os", "Os", "Os", "Os", "Os", "Os", "Os", "Os", "Os", "Os", "Os", "Os", "Os", "Os"], "positions_angstrom": [[-11.869, -2.095, 5.5], [-8.902, -2.095, 5.5], [-2.969, -2.095, 5.5], [-5.936, -2.095, 5.5], [-5.936, 2.1, 5.5], [-11.869, -6.29, 5.5], [-8.902, -6.29, 5.5], [-11.868, -4.196, 5.569], [-8.902, -4.196, 5.569], [-8.902, -0.0, 5.569], [-5.935, -4.196, 5.569], [-5.935, -0.0, 5.569], [-2.969, -0.0, 5.569], [-0.002, -0.0, 5.569], [-10.384, -4.195, 6.916], [-7.418, -4.195, 6.916], [-7.418, 0.0, 6.916], [-4.452, -4.195, 6.916], [-4.452, 0.0, 6.916], [-1.485, 0.0, 6.916], [-13.351, -4.195, 6.916], [-10.384, -2.098, 6.87], [-7.417, -2.098, 6.87], [-7.417, 2.097, 6.87], [-4.451, -2.098, 6.87], [-4.451, 2.097, 6.87], [-10.384, -6.293, 6.87], [-7.417, -6.293, 6.87], [-11.866, -2.098, 8.44], [-8.899, -2.098, 8.44], [-2.966, -2.098, 8.44], [-5.933, -2.098, 8.44], [-5.933, 2.098, 8.44], [-2.966, 2.098, 8.44], [-8.899, -6.293, 8.44], [-11.866, -4.195, 8.44], [-8.899, -4.195, 8.44], [-8.899, 0.0, 8.44], [-5.933, -4.195, 8.44], [-5.933, 0.0, 8.44], [-2.966, 0.0, 8.44], [0.0, 0.0, 8.44], [-10.367, -4.21, 9.912], [-7.402, -4.209, 9.91], [-7.429, 0.012, 9.911], [-4.449, -4.197, 9.91], [-4.469, 0.018, 9.911], [-1.494, 0.011, 9.914], [-13.345, -4.199, 9.922], [-10.37, -2.112, 9.882], [-7.415, -2.099, 9.884], [-7.432, 2.116, 9.881], [-4.461, -2.085, 9.884], [-4.459, 2.109, 9.876], [-10.38, -6.298, 9.873], [-7.404, -6.309, 9.879], [-11.814, -2.137, 11.387], [-8.874, -2.117, 11.379], [-3.018, -2.061, 11.381], [-5.95, -2.087, 11.38], [-5.989, 2.143, 11.396], [-2.984, 2.112, 11.386], [-8.85, -6.326, 11.394], [-11.827, -4.214, 11.443], [-8.843, -4.223, 11.426], [-8.92, 0.007, 11.422], [-5.904, -4.205, 11.422], [-5.991, 0.026, 11.426], [-3.022, 0.029, 11.435], [-0.014, 0.007, 11.452], [-10.28, -4.296, 12.826], [-7.342, -4.264, 12.822], [-7.483, 0.055, 12.823], [-4.444, -4.208, 12.825], [-4.56, 0.095, 12.823], [-1.561, 0.094, 12.857], [-13.306, -4.232, 12.912], [-10.306, -2.115, 12.793], [-7.408, -2.099, 12.804], [-7.523, 2.109, 12.783], [-4.511, -2.082, 12.8], [-4.506, 2.092, 12.76], [-10.357, -6.288, 12.749], [-7.316, -6.286, 12.777], [-14.26, -3.02, 15.111], [-16.952, -3.443, 15.042], [-10.367, -0.051, 15.002], [-13.125, -0.289, 14.998], [-15.879, -0.527, 15.004], [-18.61, -0.864, 15.058], [-6.484, 2.853, 15.149], [-9.186, 2.493, 15.166], [-11.945, 2.196, 15.166], [-14.719, 1.907, 15.167], [-11.52, -2.597, 15.163], [-10.783, 4.64, 15.001], [-7.603, 0.201, 15.001], [-12.983, -1.954, 17.153], [-15.717, -2.284, 17.101], [-9.074, 0.894, 17.141], [-11.82, 0.581, 17.15], [-14.558, 0.264, 17.154], [-17.288, -0.057, 17.166], [-14.088, -4.577, 17.198], [-7.932, 3.499, 17.203], [-10.673, 3.187, 17.194], [-13.416, 2.874, 17.189], [-10.233, -1.633, 17.181], [-18.429, -2.634, 17.079], [-6.325, 1.215, 17.111], [-14.245, -2.957, 19.274], [-16.983, -3.28, 19.274], [-10.366, -0.052, 19.274], [-13.104, -0.375, 19.274], [-15.842, -0.698, 19.274], [-18.58, -1.02, 19.274], [-6.486, 2.852, 19.274], [-9.225, 2.529, 19.274], [-11.963, 2.207, 19.274], [-14.701, 1.884, 19.274], [-11.507, -2.634, 19.274], [-10.822, 4.788, 19.274], [-7.627, 0.27, 19.274], [-12.952, -1.989, 21.429], [-15.69, -2.311, 21.429], [-9.072, 0.916, 21.429], [-11.811, 0.593, 21.429], [-14.549, 0.27, 21.429], [-17.287, -0.052, 21.429], [-14.093, -4.57, 21.429], [-7.932, 3.498, 21.429], [-10.67, 3.175, 21.429], [-13.408, 2.852, 21.429], [-10.214, -1.666, 21.429], [-18.428, -2.634, 21.429], [-6.334, 1.238, 21.429]]}, "run_times": ["search of a film's placings with PET-MAD (136 atoms): 55 s on 16 vCPUs (Intel Xeon).", "r²SCAN+rVV10 relaxation of a slab, 5 runs (52 to 136 atoms): 44 to 340 s each on 16 vCPUs (AMD EPYC).", "r²SCAN+rVV10 levels of a slab (136 atoms): 96 s on 16 vCPUs (Intel Xeon)."]}